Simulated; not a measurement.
{"formula": "Na2LiCuTe2", "space_group": "Ibam", "property": "band gap", "method": {"name": "HSE06, without phonons or spin–orbit coupling, but for the values that name the coupling", "program": "dft", "known_error": "In our tests on 80 compounds of Cu or Ag, HSE06 missed the measured gap by 0.35 eV on average, and was usually too narrow."}, "notes": ["The change that spin–orbit coupling makes to the gap is from HSE06 made self-consistent with it."], "structure": {"cell": {"a": 6.279, "b": 14.357, "c": 6.269}, "sites": [["Na", "8j", 0.2438, 0.3328, 0], ["Li", "4a", 0, 0, 0.25], ["Cu", "4b", 0.5, 0, 0.25], ["Te", "8j", 0.2432, 0.6114, 0]], "relaxed_in": "r²SCAN", "starting_structure": "a calculated one from the Alexandria database"}, "values": {"band_gap_eV": 2.31, "gap_type": "direct", "valence_top_at": "Γ", "conduction_bottom_at": "Γ", "least_direct_gap_eV": 2.31, "band_gap_with_spin_orbit_eV": 2.1, "least_direct_gap_with_spin_orbit_eV": 2.1}, "ground_state": {"method": "r²SCAN", "program": "dft", "energy_above_hull_meV_per_atom": 20, "band_gap_eV": 1.91, "band_gap_with_spin_orbit_eV": 1.77, "magnetic_order": "none"}, "run_times": {"this_property": ["HSE06 single point with band energies (12 atoms, 32 k-points, bands at 3 k-points): 19 s on 16 vCPUs (Intel Xeon).", "HSE06 single point (12 atoms, 16 k-points): 5 s on 16 vCPUs (AMD EPYC).", "HSE06+SOC single point (12 atoms, 16 k-points): 28 s on 16 vCPUs (AMD EPYC).", "Together these used 14 vCPU-minutes."]}}